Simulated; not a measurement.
{"formula": "Ba6Rh2Pd", "space_group": "P-31m", "property": "magnetic moments under pressure", "method": {"name": "r²SCAN, from cells of slightly less and more volume with the shape and atoms relaxed, at 0 K", "program": "dft", "known_error": "In our tests of r²SCAN on three strongly magnetic metals, the net moment's fall with pressure was within 12% of the measured one in two of them, but three times too small in YFe₂, and in 29 crystals whose d ln m/d ln V was 1 or more, another meta-GGA found no magnetic order in half, and typically differed by a factor of two in the rest."}, "caution": "The crystal's structure or ground state is in some doubt; see the notes after the results.", "values": {"log_moment_slope_with_log_volume": -0.38, "hydrostatic_bulk_modulus_GPa": 21.0}, "structure": {"cell": {"a": 7.681, "c": 7.375}, "sites": [["Ba", "6k", 0.3391, 0, 0.2331], ["Rh", "2c", "1/3", "2/3", 0], ["Pd", "1b", 0, 0, 0.5]], "relaxed_in": "r²SCAN", "starting_structure": "a calculated one from the Alexandria database"}, "ground_state": {"method": "r²SCAN", "program": "dft", "energy_above_hull_meV_per_atom": 32, "magnetic_order": "ferromagnetic", "kind_of_order_is_decided_in_this_method": false}, "notes_on_the_results": {"notes": ["With 2% less and more volume (steps of 0.02 in ln V), and the shape and atoms relaxed, in the same magnetic order, the pressure changes by +0.44 and −0.40 GPa, which is a bulk modulus of 21.0 GPa. Each 1% of volume changes a by 0.30% and c by 0.40%.", "The integral of the spin density's size, which is 0.11 μB per atom, changes by +0.76% when squeezed and by −0.76% when stretched, so d ln m/d ln V is −0.38. The net moment changes by +0.007 and −0.008 μB per formula unit.", "The remaining notes are on the crystal's structure and ground state.", "The magnetic order is undecided, since a rougher run with opposed spins, which are slight within the atomic spheres, ended near or below parallel spins and wasn't followed up. DFT often gives a metal weak moments that the real one lacks, so this one's may not be real."]}, "run_times": {"this_property": ["r²SCAN relaxation in a fixed cell, 5 runs (9 atoms, 7×7×7 k-mesh, spin-polarised): from 29 s (1 step) to 51 s (3 steps) on 16 vCPUs (AMD EPYC), summing to 2.9 min."]}}